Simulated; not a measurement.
{"formula": "Ba2CaWO6", "space_group": "I4/m", "property": "surface energy and band edges", "of": {"face": "(0 0 1)", "termination": "half a plane of Ba, with O at 0.18 Å beneath it as cut"}, "method": {"name": "r²SCAN on a slab, with HSE06 for the band edges that are marked so", "program": "dft", "known_error": "In our tests on ten faces, ionisation energies were on average 0.4 eV off in HSE06 and 0.8 in r²SCAN, and up to 1.1 and 1.7 too low (MgO), and seven faces' affinities 0.3 and 0.4 eV off on average, and up to 0.9 and 1.2; the surface energy is untested."}, "notes": ["The cut leaves half of one plane on each side, and a face that ends in a whole plane can have very different values.", "The cut breaks 34.1 Ba–O (2.82 to 3.15 Å) and 5.7 Ca–O (2.29 Å) bonds per nm², for the two new faces together.", "The slab is bare and stoichiometric. A learned potential (PET-OMat) chose its cut and starting positions, from which r²SCAN relaxed it, with its middle held. A reconstruction may have been missed.", "The values leave out spin–orbit coupling.", "The remaining notes are on the crystal's structure and ground state.", "In a wide-gap oxide of Ti, V, Nb, Ta, Mo or W, the gap in r²SCAN is typically 0 to 15% below the measured edge of absorption, by our tests."], "structure": {"cell": {"a": 5.928, "c": 8.44}, "sites": [["Ba", "4d", 0, 0.5, 0.25], ["Ca", "2a", 0, 0, 0], ["W", "2b", 0, 0, 0.5], ["O", "4e", 0, 0, 0.2716], ["O", "8h", 0.2442, 0.2998, 0]], "relaxed_in": "r²SCAN", "starting_structure": "a measured one from the Crystallography Open Database", "slab": {"atoms": 100, "thickness_A": 21.1, "surface_cell": {"a": 8.38, "b": 8.38, "gamma": 90.0}}}, "values": {"surface_energy_J_per_m2": 1.14, "ionisation_energy_eV": 4.22, "electron_affinity_eV": 0.88, "ionisation_energy_hse06_eV": 4.89, "electron_affinity_hse06_eV": 0.54, "gap_at_face_eV": 3.34, "tensile_surface_stress_averaged_over_directions_N_per_m": -0.5, "outer_atoms_move_out_from_slab_middle_A": {"Ba": -0.42}}, "ground_state": {"method": "r²SCAN", "program": "dft", "energy_above_hull_meV_per_atom": 0, "magnetic_order": "none"}, "notes_on_the_results": {"notes": ["Another cut of this face gives 1.07 J/m², as the mean of its two sides."]}, "run_times": {"this_property": ["The learned potential PET-OMat, first guess at the structure, which DFT may not use (10 atoms): 12 s on 4 vCPUs (AMD EPYC).", "The learned potential PET-OMat, screening and relaxations of candidate slabs, 4 runs (at most 128 atoms): from 67 s (1 face) to 11 min (12 faces) on 16 vCPUs (AMD EPYC), summing to 16 min.", "r²SCAN single point, 13 runs (cell with vacuum): from 19 s (50 atoms, 16 k-points) to 54 s (100 atoms, 8 k-points) on 16 vCPUs (AMD EPYC), summing to 6.3 min.", "r²SCAN single point, 9 runs: from 15 s (10 atoms, 96 k-points) to 67 s (30 atoms, 9 k-points, cell with vacuum) on 4 vCPUs (AMD EPYC), summing to 5.0 min.", "r²SCAN relaxation in a fixed cell, 10 runs (cell with vacuum): from 16 s (30 atoms, 9 k-points, 6 steps) to 73 s (100 atoms, 4 k-points, 8 steps) on 16 vCPUs (AMD EPYC), summing to 6.5 min.", "r²SCAN single point with band energies, 5 runs (cell with vacuum): from 37 s (50 atoms, 16 k-points, bands at 20 k-points) to 2.5 min (100 atoms, 8 k-points, bands at 22 k-points) on 16 vCPUs (AMD EPYC), summing to 8.6 min.", "r²SCAN single point with band energies (10 atoms, 4×4×4 k-mesh, bands at 1 k-point): 9 s on 4 vCPUs (AMD EPYC).", "HSE06 single point with band energies (10 atoms, 4×4×4 k-mesh, bands at 1 k-point): 8 s on 16 vCPUs (AMD EPYC).", "HSE06 single point, 5 runs (cell with vacuum): from 2.1 min (30 atoms, 9 k-points) to 92 min (60 atoms, 6 k-points) on 16 vCPUs (AMD EPYC), summing to 2.3 h.", "Together these used 47 vCPU-hours.", "These runs were for 5 cuts of its faces together."]}}